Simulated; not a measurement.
{"formula": "Tb3CuSnS7", "space_group": "P6_3", "property": "point defect", "of": {"defect": "interstitial H"}, "method": {"name": "r²SCAN supercell at one k-point, searched from several starting structures in PBEsol, corrected for its size, and set against HSE06's band edges", "program": "VASP 6.6.1, with our DFT code for the band edges and the permittivity, and pydefect 0.10.1 for the correction"}, "notes": ["Charges from +1 to −1 were calculated, in a supercell of 48 atoms whose images lie 9.8 Å apart. There, at one mean-value k-point, away from Γ, VASP relaxed twelve defect structures with PBEsol, and then, with r²SCAN, the best at each charge that the defect held. A relaxation stops, often at its first step in the second functional, once it is predicted to gain under 4 meV more in the first or 8 meV in the second, and that gain is counted. One that runs out of steps may have up to 50 meV left. The size correction (after Kumagai and Oba) uses a static permittivity of 14.5 to 15.6 by axis.", "H₂ is taken as no richer than at 1000 K and 1 bar, and all else is at 0 K. Steam and hydrogen's other gaseous compounds are counted only as solids at 0 K, so in a crystal that hydrogen reduces easily the true formation energy is higher.", "Only its likeliest places were calculated, so a lower one may have been missed. Only the nearest neighbours are listed, so longer bonds may be left out. HSE06 often makes so wide a gap too narrow, by a few tenths of an eV or, in the widest, by over 2 eV, so levels may lie further from one edge or both than is given, and one just inside the true gap may be missed. The edges' error also passes into the formation energies of charged states, and of those with a shallow or localised carrier.", "The remaining notes are on the crystal's structure and ground state.", "Tb is calculated as trivalent, with its 4f electrons held in the core, so their moment and levels are left out. Its PAW file is pslibrary's, regenerated with an added f projector that was set by agreement with VASP.", "r²SCAN puts Cu's and Ag's filled d levels too high, so such a compound's gap is typically 0.6 to 1.1 eV too narrow, and can close.", "The ground state's values with spin–orbit coupling are our DFT code's without it, plus the changes that VASP finds in r²SCAN, since our DFT code can't add it with our PAW files that hold 4f electrons in the core."], "caution": "Some of these results are doubtful; see the notes after them.", "structure": {"cell": {"a": 9.756, "c": 6.251}, "sites": [["Tb", "6c", 0.1522, 0.3601, 0], ["Cu", "2a", 0, 0, 0.1122], ["Sn", "2b", "1/3", "2/3", 0.4342], ["S", "2b", "1/3", "2/3", 0.815], ["S", "6c", 0.0829, 0.5615, 0.2555], ["S", "6c", 0.1152, 0.2604, 0.5802]], "relaxed_in": "r²SCAN", "starting_structure": "a calculated one from the Materials Project"}, "values": {"host_band_gap_eV": 2.56, "stable_charges": null, "transition_levels": [{"charges": "+1/0", "above_valence_band_eV": null, "below_conduction_band_eV": null}, {"charges": "0/-1", "above_valence_band_eV": null, "below_conduction_band_eV": null}], "formation_energy_with_fermi_level_at_valence_band_top_eV": {"+1": 0.3, "0": null, "-1": 4.03}, "formation_energy_with_fermi_level_in_mid_gap_eV": null, "growth_for_these_energies": {"favours_the_defect": "most", "chemical_potentials_from_elements_at_0_K_eV": {"H": -0.71}, "in_equilibrium_with": ["H₂ gas at 1000 K and 1 bar"]}, "unpaired_electrons": {"+1": 0, "0": 1, "-1": 0}}, "ground_state": {"method": "r²SCAN", "program": "our DFT code", "energy_above_hull_meV_per_atom": 1, "magnetic_order_without_4f_moments": "none"}, "notes_on_the_results": {"notes": ["Aligned by the mean electrostatic potential, HSE06's valence-band top lies 0.52 eV below r²SCAN's, and its conduction-band bottom 0.17 eV above r²SCAN's, whose gap is 1.88 eV with the supercell's settings. These values leave out spin–orbit coupling, which hardly changes the ground state's gap. The 4f electrons of Tb are held in the core, so any band edge, level or trapping that they would bring is left out. Unless it is said below, a deep level stays put while those edges move, so its depth changes by that edge's shift.", "At a charge of +1, it has 1 S at 1.35 Å. At a charge of −1, it has 1 S at 1.38 Å. At a charge of 0 the defect has the localised electron. 29% of its orbital is on one Sn, with 38% in all on three S nearby. The Sn's 4 bonds to S, of 2.36 to 2.53 Å, lengthen by between 0.09 and 0.18 Å.", "The following capture's numbers are only for information, and aren't settled, since the energy of one of its two charges isn't. At a charge of 0 the defect can capture a hole from the valence-band top, which frees 1.82 eV. The atoms then move, by 2.6 amu^½ Å in mass-weighted distance, and give 0.55 eV to phonons, so the emission peaks at 1.26 eV. Of that relaxation, 0.13 eV is the correction for the cell's size, mostly for the ions' polarisation beyond it. The motion and its forces are only those within the cell. By the forces that set off that motion, the phonons' mean energy is 32 meV, and so the Huang–Rhys factor is 17. That makes the band 0.31 eV wide at half its height in the cold, and 0.42 eV at 300 K. The two states' parabolas cross 0.73 eV up, which is the classical barrier to capture without light. Any error in HSE06's gap passes into these energies.", "At a charge of 0 the electron is loosely trapped. In our tests such ones came out up to 1.1 eV deeper than in HSE06, so that charge's energy and levels aren't settled. That charge may be the lowest in mid-gap, so the energy there isn't settled. H is bonded at −1 as it is at +1, so it isn't a hydride there, and the two electrons are on the host.", "These numbers aren't settled, and are only for information. The charges that came out stable are +1, 0 and −1. With the Fermi level at the valence-band top, the formation energy came out at 2.11 eV at a charge of 0. A localised carrier's energy is from an orbital of the distorted cell without it, and moves with its band edge from r²SCAN to HSE06. Counted from the valence-band top, the runs put the level (+1/0) at 1.81 eV and the level (0/−1) at 1.92 eV. In mid-gap the formation energy came out at 1.58 eV."], "on_the_method": {"known_error": "This sort of defect wasn't checked systematically, but donors' levels deeper than 0.1 eV were 0.4 eV from measured ones on average, and anion vacancies' 0.6 eV; formation energies were 0.5 eV off for Schottky and Frenkel pairs, nearly all in halides, and a like calculation of neutral oxygen vacancies was 0.8 eV off."}}, "run_times": {"this_property": ["Our DFT code, r²SCAN single point (24 atoms, 36 k-points): 23 s on 4 vCPUs (AMD EPYC).", "Our DFT code, HSE06 single point with band energies (24 atoms, 36 k-points, bands at 1 k-point): 4.8 min on 16 vCPUs (AMD EPYC).", "Our DFT code, r²SCAN single point with band energies (24 atoms, 45 k-points, bands at 4 k-points): 35 s on 4 vCPUs (AMD EPYC).", "Our DFT code, r²SCAN DFPT Γ-point phonons, permittivity and Born charges with their ground state (24 atoms, 45 k-points, 288-point k-mesh for the field's response in a reduced basis): 32 min on 16 vCPUs (AMD EPYC).", "pydefect, finite-size charge corrections, 17 runs: 2 s each on 4 vCPUs (Intel Xeon), summing to 34 s.", "Its runs, timed or not, include those on the perfect crystal, and any on an element, but not those behind its hull of competing phases."]}}